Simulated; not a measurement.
{"formula": "HfSi", "space_group": "Pnma", "property": "shifts of the vibrations at Γ with pressure", "method": {"name": "harmonic modes at Γ, from force constants by perturbation theory in r²SCAN, in cells with 2% less and more volume, with the shape and atoms relaxed", "program": "The DFT code, with our own scripts for the modes and their slopes", "known_error": "In our only test on a metal, Sb, the slope was nearly twice the measured one, while in 14 insulators without moments, half of 62 measured slopes, all under 10 cm⁻¹ per GPa, were met within 0.4."}, "notes": ["A Grüneisen parameter is −d ln ν/d ln V, and a slope is that times the frequency over the bulk modulus, both at zero pressure and 0 K.", "In our tests, two codes' Grüneisen parameters differed by up to 0.15 for lines above 170 cm⁻¹, and mostly by up to 0.4 for those from 90 to 150, and none under 90 was compared. For a line near 90 cm⁻¹ that pressure softens fast, they were −5.9 and −4.4.", "The k-points can move a metal's low modes far: in our tests a denser mesh raised one by half in one metal, and made a large imaginary one real in another.", "The values leave out spin–orbit coupling."], "caution": "Some of these results are doubtful; see the notes after them.", "values": {"highest_mode_slope_cm-1_per_GPa": 5.0, "highest_mode_gruneisen_parameter": 1.92, "least_gruneisen_parameter_of_modes_from_50_cm-1": 1.1, "modes": [{"frequency_cm-1": 110, "symmetry": "B1g", "allowed_in": "Raman", "gruneisen_parameter": 2.2, "slope_cm-1_per_GPa": 1.5, "kinetic_energy_and_motion": "Hf 95%"}, {"frequency_cm-1": 112, "symmetry": "Ag", "allowed_in": "Raman", "gruneisen_parameter": 1.7, "slope_cm-1_per_GPa": 1.2, "kinetic_energy_and_motion": "Hf 96%"}, {"frequency_cm-1": 117, "symmetry": "B3u", "allowed_in": "infrared", "gruneisen_parameter": 1.1, "slope_cm-1_per_GPa": 0.8, "kinetic_energy_and_motion": "Hf 89%"}, {"frequency_cm-1": 126, "symmetry": "B2g", "allowed_in": "Raman", "gruneisen_parameter": 2.1, "slope_cm-1_per_GPa": 1.6, "kinetic_energy_and_motion": "Hf 97%"}, {"frequency_cm-1": 132, "symmetry": "B3g", "allowed_in": "Raman", "gruneisen_parameter": 2.0, "slope_cm-1_per_GPa": 1.6, "kinetic_energy_and_motion": "Hf 100%"}, {"frequency_cm-1": 134, "symmetry": "Au", "allowed_in": "neither Raman nor infrared", "gruneisen_parameter": 1.9, "slope_cm-1_per_GPa": 1.6, "kinetic_energy_and_motion": "Hf 100%"}, {"frequency_cm-1": 138, "symmetry": "B1u", "allowed_in": "infrared", "gruneisen_parameter": 1.8, "slope_cm-1_per_GPa": 1.6, "kinetic_energy_and_motion": "Hf 99%"}, {"frequency_cm-1": 145, "symmetry": "Ag", "allowed_in": "Raman", "gruneisen_parameter": 1.8, "slope_cm-1_per_GPa": 1.6, "kinetic_energy_and_motion": "Hf 97%"}, {"frequency_cm-1": 149, "symmetry": "B2g", "allowed_in": "Raman", "gruneisen_parameter": 1.9, "slope_cm-1_per_GPa": 1.8, "kinetic_energy_and_motion": "Hf 99%"}, {"frequency_cm-1": 297, "symmetry": "Au", "allowed_in": "neither Raman nor infrared", "gruneisen_parameter": 1.48, "slope_cm-1_per_GPa": 2.8, "kinetic_energy_and_motion": "Si 100%"}, {"frequency_cm-1": 297, "symmetry": "B3u", "allowed_in": "infrared", "gruneisen_parameter": 1.61, "slope_cm-1_per_GPa": 3.0, "kinetic_energy_and_motion": "Si 90%"}, {"frequency_cm-1": 299, "symmetry": "B1u", "allowed_in": "infrared", "gruneisen_parameter": 1.58, "slope_cm-1_per_GPa": 3.0, "kinetic_energy_and_motion": "Si 88%"}, {"frequency_cm-1": 319, "symmetry": "B2u", "allowed_in": "infrared", "gruneisen_parameter": 1.59, "slope_cm-1_per_GPa": 3.2, "kinetic_energy_and_motion": "Si 86%"}, {"frequency_cm-1": 323, "symmetry": "Ag", "allowed_in": "Raman", "gruneisen_parameter": 1.45, "slope_cm-1_per_GPa": 3.0, "kinetic_energy_and_motion": "Si 94%"}, {"frequency_cm-1": 346, "symmetry": "B3u", "allowed_in": "infrared", "gruneisen_parameter": 1.51, "slope_cm-1_per_GPa": 3.3, "kinetic_energy_and_motion": "Si 86%"}, {"frequency_cm-1": 350, "symmetry": "B2g", "allowed_in": "Raman", "gruneisen_parameter": 1.16, "slope_cm-1_per_GPa": 2.6, "kinetic_energy_and_motion": "Si 99%"}, {"frequency_cm-1": 357, "symmetry": "B1u", "allowed_in": "infrared", "gruneisen_parameter": 1.25, "slope_cm-1_per_GPa": 2.8, "kinetic_energy_and_motion": "Si 97%"}, {"frequency_cm-1": 370, "symmetry": "B2g", "allowed_in": "Raman", "gruneisen_parameter": 1.86, "slope_cm-1_per_GPa": 4.3, "kinetic_energy_and_motion": "Si 96%; stretches Si–Si"}, {"frequency_cm-1": 381, "symmetry": "Ag", "allowed_in": "Raman", "gruneisen_parameter": 1.64, "slope_cm-1_per_GPa": 3.9, "kinetic_energy_and_motion": "Si 98%; stretches Si–Si"}, {"frequency_cm-1": 406, "symmetry": "B3g", "allowed_in": "Raman", "gruneisen_parameter": 1.92, "slope_cm-1_per_GPa": 4.9, "kinetic_energy_and_motion": "Si 100%; stretches Si–Si"}, {"frequency_cm-1": 409, "symmetry": "B1g", "allowed_in": "Raman", "gruneisen_parameter": 1.92, "slope_cm-1_per_GPa": 5.0, "kinetic_energy_and_motion": "Si 95%; stretches Si–Si"}], "bulk_modulus_GPa": 159, "percent_change_of_axes_for_1_percent_of_volume": {"a": 0.36, "b": 0.34, "c": 0.3}}, "structure": {"cell": {"a": 6.868, "b": 3.772, "c": 5.226}, "sites": [["Hf", "4c", 0.1755, 0.25, 0.1257], ["Si", "4c", 0.043, 0.25, 0.6392]], "relaxed_in": "r²SCAN", "starting_structure": "a measured one from the Crystallography Open Database"}, "ground_state": {"method": "r²SCAN", "program": "dft", "energy_above_hull_meV_per_atom": 0, "magnetic_order": "none"}, "notes_on_the_results": {"notes": ["If it's really a metal, free electrons largely hide the infrared lines.", "A separate calculation of its harmonic spectrum, by frozen waves, found no imaginary mode at its own wavevectors.", "The remaining notes are on the crystal's structure and ground state.", "Learned potentials relaxed some other structures of this formula and put them higher, and DFT didn't calculate them, so one may still be lower."]}, "run_times": {"this_property": ["r²SCAN relaxation in a fixed cell, 6 runs (8 atoms, 630 k-points): from 10 s (1 step) to 18 s (4 steps) on 16 vCPUs (AMD EPYC), summing to 83 s.", "r²SCAN DFPT Γ-point phonons with their ground state, 3 runs (8 atoms, 630 k-points): 7.2 to 8.3 min each on 16 vCPUs (AMD EPYC), summing to 23 min.", "Together these used 6.6 vCPU-hours."]}}